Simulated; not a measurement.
{"step": "SiI2CH2CHCH2* → SiICH2CHCH2* + I*", "face": "NiSi(010)", "about": "Part of a network of reactions for the thermal atomic layer deposition of NiSi on itself. The slab was cut from the crystal at rev-vdW-DF2's lattice (a = 5.156, b = 3.364, c = 5.600 Å), and is 6.7 Å thick, with its lowest 40% of atoms held and Ni and Si outermost. In rev-vdW-DF2 its surface energy is 16% above that of the lowest face that was tried, (111), at chemical potentials midway between those of the film's equilibria with its two neighbouring solids. In rev-vdW-DF2's tests of this slab with Cl, CO and an adatom, a finer k-mesh than the energies' moved an energy of adsorption by up to 0.01 eV (0.9%), a wider cell (where the site was the same) by 0.05 eV (3.9%), and more held layers by 0.03 eV (2.3%), where the percentages are of those energies' mean size. Large adsorbates in the wide cell also shift the top atoms sideways, by up to 0.5 Å, which those tests don't cover. ", "method": "Plane-wave PAW DFT in our DFT code. rev-vdW-DF2 made the structures and vibrations, from starts that learned potentials proposed, and r²SCAN+rVV10, optB88-vdW and RPBE are single points on those structures. optB88-vdW is close kin to rev-vdW-DF2, so their agreement shows little, and RPBE has no dispersion, so it binds large fragments too weakly. A star marks what is adsorbed. Each fragment is alone in its cell on a clean face, where a film that grows is crowded and rough. Energies are electronic, with no zero-point energy unless they say so. The slab is Ni40Si40, with its lowest 32 atoms held, in a cell of 1.16 nm² by 22.5 Å, with a dipole correction. Its k-mesh is 2×2 shifted for structures and 3×3 shifted for energies, which are extrapolated from a Gaussian smearing of 0.2 eV. Each energy had a search for lower electronic states. rev-vdW-DF2's also tested for a magnet, and the other methods have spin only where it found one. Wavenumbers are with the slab held still, so by the reduced mass the stretch of a bond to one of its atoms is too low, by up to about half where that atom is much the lighter. Reactants and products are each at their lowest found, and apart, from runs that aren't among those timed here. Atoms count as bonded within 1.22 times the sum of their covalent radii plus 0.1 Å, and hollows of different stacking aren't told apart.", "search": "The learned potential PET-MAD began 18 scans and 40 guesses with the bonds half made, and refined the lowest, which it also tried at 24 other places. Another learned potential climbed from 32 copies of the lowest tops. DFT tried 3 of the lowest paths, and a lower one may exist. Moves between sites and conformers are taken to be faster than the step. One calculator jumped between all these structures, which is the likely cause of any warning on its trajectory's energy.", "known_errors": ["Against 15 barriers of small molecules on Ru, Rh, Ir and NiAl, derived from measurements (three are those of functionals that match molecular beams, one of them RPBE), the mean absolute error was 0.41 eV (46% of the mean size) in rev-vdW-DF2, 0.50 (55%) in r²SCAN+rVV10, 0.35 (39%) in optB88-vdW and 0.16 (18%) in RPBE. On average rev-vdW-DF2 put the 7 from the gas 0.56 eV (77%) too low, the 5 splittings on the surface 0.29 eV (31%) too low and the 3 recombinations 0.28 eV (22%) too high. In rev-vdW-DF2, 29 differences between them of over 0.2 eV (0.87 on average) were 58% off, and 86% had the right sign. So rev-vdW-DF2 missed our pass mark (0.2 eV and 25%, with differences under 50% off and 85% right in sign). RPBE met it. Trends between faces are barely tested. No measured case had a halogen, a precursor or a large ligand, or was on Mo or a silicide.", "A random 162 steps were searched again on PET-MAD alone, about three times as hard and from another seed. In rev-vdW-DF2 its top was over 0.1 eV lower (about 14% of a typical barrier) in 24, and that much higher in 11. Only 10 of the lower ones were converged saddles that lead to the products, and those were at most 0.5 eV lower.", "As a test of the program alone, VASP made r²SCAN+rVV10 single points on the same structures for 1099 steps of smaller fragments without spin. Its barriers differed from our DFT code's by a mean 0.004 eV (0.6% of their mean size), and by at most 0.03."], "outcome": "The top is a saddle that was converged on DFT's forces, with a negative curvature along its mode. DFT relaxations from its two sides gave the structures before and after it. Those could stop at 0.05 eV/Å, so either may be a shelf and no true minimum.", "top_above_the_reactants_eV": {"rev-vdW-DF2": 0.19, "r²SCAN+rVV10": 0.31, "optB88-vdW": 0.23, "RPBE": 0.32, "range": "0.13 eV, 50% of their mean size (0.12 eV without RPBE)"}, "reaction_energy_eV": {"rev-vdW-DF2": -0.31, "r²SCAN+rVV10": -0.32, "optB88-vdW": -0.2, "RPBE": -0.22, "range": "0.12 eV, 46% of their mean size (0.12 eV without RPBE)", "signs": "agree"}, "rates": {"about": "By transition-state theory, at kT/h over the highest in free energy of the top and the two sides, with no tunnelling, diffusion or count of equivalent paths. Where two fragments meet, a constant is per site, and is to be multiplied by both coverages. The adsorbate's atoms vibrate harmonically on a rigid slab, with imaginary modes and those under 50 cm⁻¹ raised to that, which understates the entropy of what is loosely bound.", "°C": [200, 300, 400], "forward": {"rev-vdW-DF2_zero_point_change_to_the_top_eV": 0.0, "rev-vdW-DF2_prefactor_over_the_top_at_300_°C_per_s": "2.0e+12", "log10_rate_constant_per_s": {"rev-vdW-DF2": [10.3, 10.7, 10.9], "r²SCAN+rVV10": [9.0, 9.6, 10.0], "optB88-vdW": [9.9, 10.3, 10.6], "RPBE": [8.9, 9.5, 9.9], "range": [1.4, 1.2, 1.0], "range_without_RPBE": [1.3, 1.1, 0.9]}}, "backward": {"rev-vdW-DF2_zero_point_change_to_the_top_eV": 0.02, "rev-vdW-DF2_prefactor_over_the_top_at_300_°C_per_s": "9.1e+11", "log10_rate_constant_per_s": {"rev-vdW-DF2": [6.5, 7.4, 8.1], "r²SCAN+rVV10": [5.1, 6.3, 7.1], "optB88-vdW": [7.3, 8.1, 8.6], "RPBE": [6.1, 7.1, 7.8], "range": [2.2, 1.8, 1.5], "range_without_RPBE": [2.2, 1.8, 1.5]}}}, "in_rev-vdW-DF2": {"apart": {"SiI2CH2CHCH2*": "C to 1 Si (×2); Si to 1 Si; I to 1 Ni", "SiICH2CHCH2*": "C to 1 Si (×2); Si to 1 Ni and 2 Si; I to 1 Si", "I*": "I to 1 Ni and 2 Si"}, "along_the_path": {"before": {"eV_against_the_top_on_the_structures_mesh": -0.01, "parting_Si9–I11_Å": 2.66, "bonded": "C to 1 Si (×2); Si to 2 Ni; I to 1 Ni"}, "top": {"eV_against_the_top_on_the_structures_mesh": 0.0, "parting_Si9–I11_Å": 2.77, "bonded": "C to 1 Si (×2); Si to 2 Ni; I to 1 Ni"}, "after": {"eV_against_the_top_on_the_structures_mesh": -0.12, "parting_Si9–I11_Å": 3.45, "bonded": "C to 1 Si (×2); Si to 2 Ni; I to 2 Ni"}}, "at_the_top": {"bonds_to_the_slab_Å": {"C1–Si(s)": [1.93], "C4–Si(s)": [1.96], "Si9–Ni(s)": [2.23, 2.36], "I11–Ni(s)": [2.65]}, "own_bonds_Å": {"C1–C4": 1.55, "C4–C6": 1.54, "C6–Si9": 1.9, "Si9–I10": 2.54, "Si9–I11": 2.77}, "bader_charge_e": -1.15, "bader_charges_e": {"C1": -0.64, "C4": -0.57, "C6": -0.66, "Si9": 1.41, "I10": -0.46, "I11": -0.32}, "work_function_eV": {"clean": 5.01, "with_it": 4.78}, "d_band_centre_of_the_bonded_atoms_when_clean_eV": -1.77, "largest_move_of_a_slab_atom_Å": 0.25, "wavenumbers_cm-1": "7i 37 40 55 80 102 168 221 238 240 293 333 441 468 577 656 694 737 861 986 1013 1057 1081 1161 1171 1234 1371 1383 2877 2910 2919 2956 2968", "structure_Å": "C1 0.00 0.00 1.76; H2 0.88 -0.67 1.77; H3 -0.62 -0.27 2.63; C4 0.45 1.48 1.85; H5 1.40 1.51 2.43; C6 -0.56 2.37 2.58; H7 -0.68 2.04 3.63; H8 -0.22 3.42 2.60; Si9 -2.29 2.31 1.78; I10 -3.72 0.82 3.24; I11 -3.45 4.70 2.59; Si(s) -1.00 -0.25 0.13; Si(s) 1.07 2.15 0.12; Ni(s) -3.02 3.84 0.13; Ni(s) -2.53 1.37 -0.23"}}, "run_times": ["a search for a fragment's poses with the learned potential PET-MAD (91 atoms): 553 s on 16 vCPUs (AMD EPYC).", "a search for a step's saddles with the learned potential PET-MAD (91 atoms): 1,066 s on 16 vCPUs (Intel Xeon).", "rev-vdW-DF2 search for a saddle and its ends in our DFT code, with the learned potential PET-MAD choosing the steps, 2 runs (91 atoms): 367 to 601 s each on 16 vCPUs (AMD EPYC, Intel Xeon).", "rev-vdW-DF2 relaxation of a slab in our DFT code (80 atoms): 40 s on 16 vCPUs (Intel Xeon).", "rev-vdW-DF2 single point on a slab in our DFT code, with a search for lower electronic states, 3 runs (80 to 91 atoms): 25 to 379 s each on 16 vCPUs (AMD EPYC, Intel Xeon).", "r²SCAN+rVV10 single point on a slab in our DFT code, with a search for lower electronic states, 2 runs (80 to 91 atoms): 195 to 243 s each on 16 vCPUs (AMD EPYC, Intel Xeon).", "optB88-vdW single point on a slab in our DFT code, with a search for lower electronic states, 2 runs (80 to 91 atoms): 48 to 105 s each on 16 vCPUs (Intel Xeon).", "RPBE single point on a slab in our DFT code, with a search for lower electronic states, 2 runs (80 to 91 atoms): 28 to 44 s each on 16 vCPUs (AMD EPYC).", "searches for saddles and their ends with a learned potential, and not DFT (91 atoms): 23 s on one shared H100.", "rev-vdW-DF2 force constants of an adsorbate by finite differences in our DFT code, 2 runs (91 atoms): 376 to 545 s each on 16 vCPUs (AMD EPYC)."]}